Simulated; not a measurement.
{"formula": "Sc2Te3", "space_group": "Fddd", "property": "barrier to an ion's migration", "of": {"ion": "Sc", "charge": 3, "mechanism": "interstitial", "path": "the easiest"}, "method": {"name": "HSE06 in a supercell, on paths from nudged elastic bands in the learned potential PET-MAD", "program": "The DFT code, with UPET 0.3.1 and ASE 3.30 for the paths", "known_error": "In our tests on 21 barriers of charged defects in insulators, nearly all of them vacancies, HSE06 missed the measured one by 0.16 eV on average and was too low in 17, where r²SCAN missed by 0.13 eV; none of those had a charge of over 2, for which supercells err more."}, "notes": ["The barrier is the least energy, above the lowest form of one isolated interstitial, at which the hops that were found join into an endless path. The energy to make the interstitial, its binding to other defects, and zero-point motion are left out.", "The potential's own figures, the hops' lengths and the size corrections come from structures that the learned potential PET-MAD relaxed and DFT didn't. The potential was trained on r²SCAN, and has no notion of charge.", "Each energy has its own size correction, for the strain between the defect and its periodic copies, which the potential finds in a cell of 240 atoms.", "HSE06 samples the supercell's whole zone with a mesh of 3 k-points.", "The search follows a limited number of forms and hops, and can miss a lower path.", "Fixed settings of the search for hops, unless a run says otherwise: BFGS relaxes the defect's forms to 0.015 eV/Å or for 150 steps, whichever comes first. Each hop is first relaxed halfway along, in up to 5 of the roomiest ways past the atoms in between. Only hops that may bear on a barrier, and a few more, get a band, by one of those ways. Another way gets one only if its middle lies below that band's top, so a lower way can be missed. A band starts with 5 to 9 images between its ends, and has springs of 1 eV/Å² and the improved tangent. FIRE moves it to 0.3 eV/Å or for 25 steps, and then, with its top image climbing and looser limits for the others, to 0.04 eV/Å or for 80 steps. A band that passes a resting place is split there. A top image that hasn't settled is then moved on its own, by BFGS. A hop is given up if its ends relax to other places, if over 0.12 eV/Å is left on its top image, or if an atom jumps over 2.2 Å between images. In a larger cell BFGS relaxes each form and saddle to 0.01 eV/Å or for 110 steps, with a saddle kept from moving along its band. Any band still running 120 minutes into the search is stopped, and so is any relaxation at 180 minutes.", "Fixed settings of DFT's correction of a hop: it takes up to 10 quasi-Newton steps, which start from the potential's force constants and move no atom over 0.2 Å. They end once the next is predicted to change the energy by under 0.02 eV, or 0.06 after the last that is allowed, and that change is added. A saddle whose first forces reach 0.15 eV/Å (rms) is also tested by a step off it, if any step is left. HSE06 takes its own such steps after the semilocal functional's, from that one's geometry and force constants wherever it has settled the cell.", "The values leave out spin–orbit coupling.", "The remaining notes are on the crystal's structure and ground state.", "With spin–orbit coupling a gap in r²SCAN+rVV10 is usually too narrow, so it needn't be nearer the real one than the gap without."], "caution": "The crystal's structure or ground state is in some doubt; see the notes after the results.", "structure": {"origin_choice": 2, "cell": {"a": 8.255, "b": 11.661, "c": 24.681}, "sites": [["Sc", "16g", 0.125, 0.125, 0.0428], ["Sc", "16g", 0.125, 0.125, 0.3746], ["Te", "16e", 0.378, 0.125, 0.125], ["Te", "32h", 0.1247, 0.3749, 0.5419]], "relaxed_in": "r²SCAN+rVV10", "starting_structure": "a measured one from the Crystallography Open Database"}, "values": {"barrier_eV": 1.91, "path_crosses_the_crystal": "along ⟨110⟩, or along a like direction in a separate row", "hops_calculated_in_DFT": [{"between": "two like interstitial sites", "length_Å": 4.11, "saddle_above_the_lowest_form_eV": 1.91}, {"between": "two like interstitial sites", "atoms_move_in_step": false, "atoms_move_by_Å": [4.12, 4.12], "saddle_above_the_lowest_form_eV": 1.96}, {"between": "two like interstitial sites", "atoms_move_in_step": false, "atoms_move_by_Å": [4.13, 4.13], "saddle_above_the_lowest_form_eV": 2.07}], "neighbours_of_the_moving_ion": {"at_the_limiting_saddle": "4 Te at 2.66 to 2.85 Å and 2 Sc at 3.30 Å", "nearest_other_atom_there": "Te at 4.11 Å", "nearest_Te_there_had_they_not_moved": "2.21 to 3.09 Å"}, "size_correction_in_the_barrier_eV": 0.03, "by_the_learned_potential_alone": {"barrier_eV": 1.91, "energies_along_the_limiting_hop_without_size_correction_eV": [0.0, 0.25, 1.01, 1.82, 1.88, 1.58, 0.8, 0.2, 0.0], "limiting_hop_bows_by_Å": 0.7}}, "ground_state": {"method": "r²SCAN+rVV10", "program": "dft", "energy_above_hull_meV_per_atom": 0, "magnetic_order": "none"}, "notes_on_the_results": {"notes": ["The supercell has 60 atoms and repeats every 11.7 Å, with the crystal's lattice held. The interstitial is made by adding Sc³⁺, against a uniform background charge, so no polaron goes with it. A real interstitial may take a lower charge than that. The lattice is r²SCAN+rVV10's, and HSE06's own could give another barrier. Nothing is added to HSE06 for the dispersion forces that the ground state's method has. The potential has no notion of charge, so its own energies may be those of another charge.", "As the potential relaxes it, without DFT, the interstitial is at (0.62, 0.13, 0.04), with 6 Te at 2.91 Å and 9 Sc at 4.17 to 4.22 Å.", "For comparison, r²SCAN+rVV10 by the DFT code puts the limiting saddle 1.95 eV above the same form of the interstitial, with the same correction for the cell's size, where HSE06 has 1.91.", "On the interstitial and the saddle as r²SCAN+rVV10 had relaxed them, HSE06 found forces of 0.05 and 0.06 eV/Å (rms), for which the change from relaxing, under 0.02 eV, was only estimated.", "Of 7 candidate hops, the potential has a finished band for each. With no correction for the cell's size, it has the limiting hop's top at 1.88 eV. The lowest hops that this calculation left to the potential are one of 4.14 Å along c, with its top at 2.00 eV; one in which 2 atoms move, but not in step, by 4.12 and 4.11 Å, at 3.05 eV.", "HSE06's barrier was sought only for the easiest path. In the semilocal functional, the easiest path takes 1.93 eV, and joining hops into one network in all three directions takes 1.95 eV, by a calculation that rests partly on structures which only the potential relaxed.", "In the supercell the potential has 1.88 eV for the saddle that limits its own easiest path, and on the same structures, with no atom moved, a second potential, PET-OMat, has 1.84 eV.", "The remaining notes are on the crystal's structure and ground state.", "In r²SCAN+rVV10, a gap as narrow as this crystal's is often half the real one, or less."]}, "run_times": {"this_property": ["HSE06 single point (20 atoms, 9 k-points): 25 s on 16 vCPUs (AMD EPYC).", "HSE06 single point, 4 runs (61 atoms, 3 k-points, charged cell): 80 s to 2.0 min each on 32 vCPUs (AMD EPYC), summing to 6.6 min.", "r²SCAN+rVV10 single point (20 atoms, 9 k-points): 15 s on 4 vCPUs (AMD EPYC).", "r²SCAN+rVV10 single point, 8 runs (61 atoms, 3 k-points, charged cell): 15 to 20 s each on 16 vCPUs (AMD EPYC), summing to 2.3 min.", "The learned potential PET-MAD, relaxations and nudged elastic bands for an interstitial's hops, then single points of the smaller cell in PET-OMat (61 atoms, at least 7 paths, minima and saddles relaxed again with 241 atoms): 19 min on 16 vCPUs (AMD EPYC).", "The learned potential PET-MAD, finite-difference Hessian to precondition DFT's steps, 4 runs (61 atoms): 31 to 43 s each on 4 vCPUs, summing to 2.4 min.", "Together these used 9.6 vCPU-hours."]}}